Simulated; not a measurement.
{"material": "amorphous P₀.₇Hf₀.₃O₂.₃₅ on 4H-SiC", "family": "amorphous insulators on GaN and silicon carbide", "design": {"channel": "4H-SiC", "host": "P", "guest": "Hf", "share": 0.3, "nitrogen": 0}, "what": "one periodic stack of amorphous P₀.₇Hf₀.₃O₂.₃₅ and 4H-SiC(0001), with two interfaces", "formula": "Hf9C120H24O80P20Si120", "method": "Quenched from the melt with the learned potential PET-MAD, and partly relaxed in r²SCAN with the channel's inner planes held. The barriers use this stack's line-up, HSE06 edges for the channel, and dielectric-dependent PBE0 edges for the vibrating glass. The channel is two mirrored halves, whose backs are capped with hydrogen and face each other across a gap.", "check_against_measurements": {"summary": "Barriers for holes were compared with 18 photoemission values from three groups, mostly of simple oxides on GaN. A change of insulator within one group's values was 0.63 eV off, against 1.03 eV for predicting no change, but among the metal oxides alone it was hardly better than predicting no change. Barriers for electrons failed the same check (1.6 eV off, no better than no change), and oxynitrides, the interface's own dipole and the other properties are unchecked.", "properties": {"barrier for holes": {"bar": "missed, with an error in a change of 0.63 eV, where 0.5 was allowed and predicting no change gives 1.03", "least_change_taken_as_resolved": "0.65 eV"}}, "failed": {"barrier for electrons": "an error in a change of 1.63 eV, against a bar of 0.50 and 1.60 for predicting no change"}}, "known_limit": "Against 12 measured cases on GaN and SiC, ten of this method's conduction edges were within about 0.8 eV, as often high as low. MgO's was about 3 eV too low, and that of an oxide of Al and Ti 1.5 eV too high. So a change in the barrier for electrons between insulators was no better than predicting none.", "caveats": ["By our own rule, a cell is partly crystallised if its cations' strongest Bragg peak is over half a perfect crystal's. Glassy ones have 0.15 to 0.4 of it, and some lie between.", "The hybrid's gaps of these glasses can miss those of real films by about 2 eV either way. Silica's is 9.9 eV against a measured 8.9 (Afanas'ev and Stesmans, 2000), and MgO's barriers on GaN are 2.3 eV for holes and 0.1 for electrons, against a measured 1.2 and 2.8 (Supardan and colleagues, 2019)."], "quench_ps": 13.8, "partly_crystallised": false, "strongest_bragg_peak_of_the_cations": 0.337, "barriers_ev": {"electrons": 2.701, "holes": 3.07}, "r2scan_gap_at_one_k_point_ev": 2.363, "largest_force_left_ev_angstrom": 0.053, "structure_from_learned_potential": {"lattice_angstrom": [[9.228, 5.328, 0.0], [-9.228, 5.328, 0.0], [0.0, 0.0, 47.24]], "sites_fractional": [["Si", 0.0051, 0.4998, 0.5806], ["Si", 0.1743, 0.8401, 0.5775], ["Si", 0.0036, 0.0038, 0.5796], ["Si", 0.1652, 0.3283, 0.5782], ["Si", 0.3356, 0.6714, 0.5783], ["Si", 0.3339, 0.1708, 0.5807], ["Si", 0.4972, 0.5067, 0.5809], ["Si", 0.6699, 0.8424, 0.5816], ["Si", 0.5028, 0.0092, 0.5797], ["Si", 0.6672, 0.3337, 0.5817], ["Si", 0.8376, 0.667, 0.5851], ["Si", 0.8334, 0.1735, 0.5822], ["C", 0.169, 0.6695, 0.5664], ["C", 0.3374, 0.007, 0.5658], ["C", 0.1689, 0.1669, 0.5651], ["C", 0.3316, 0.5019, 0.5662], ["C", 0.503, 0.8392, 0.5673], ["C", 0.5022, 0.3404, 0.5685], ["C", 0.6696, 0.6743, 0.5691], ["C", 0.8346, 0.006, 0.5683], ["C", 0.6702, 0.1715, 0.5664], ["C", 0.8367, 0.5029, 0.569], ["C", 0.001, 0.8346, 0.567], ["C", 0.9999, 0.3326, 0.5664], ["Si", 0.1666, 0.6666, 0.5265], ["Si", 0.3341, 0.0018, 0.5264], ["Si", 0.167, 0.1662, 0.5262], ["Si", 0.333, 0.5, 0.5264], ["Si", 0.5012, 0.8346, 0.5269], ["Si", 0.5005, 0.3349, 0.5276], ["Si", 0.6678, 0.6684, 0.5279], ["Si", 0.8331, 0.0013, 0.5275], ["Si", 0.6679, 0.1679, 0.527], ["Si", 0.8338, 0.501, 0.528], ["Si", 0.9993, 0.8329, 0.5272], ["Si", 0.9989, 0.3324, 0.5268], ["C", 0.1667, 0.5, 0.5136], ["C", 0.3333, 0.8333, 0.5136], ["C", 0.1667, 1.0, 0.5136], ["C", 0.3333, 0.3333, 0.5136], ["C", 0.5, 0.6667, 0.5136], ["C", 0.5, 0.1667, 0.5136], ["C", 0.6667, 0.5, 0.5136], ["C", 0.8333, 0.8333, 0.5136], ["C", 0.6667, 1.0, 0.5136], ["C", 0.8333, 0.3333, 0.5136], ["C", 0.0, 0.6667, 0.5136], ["C", 0.0, 0.1667, 0.5136], ["Si", 0.1667, 0.5, 0.4735], ["Si", 0.3333, 0.8333, 0.4735], ["Si", 0.1667, 1.0, 0.4735], ["Si", 0.3333, 0.3333, 0.4735], ["Si", 0.5, 0.6667, 0.4735], ["Si", 0.5, 0.1667, 0.4735], ["Si", 0.6667, 0.5, 0.4735], ["Si", 0.8333, 0.8333, 0.4735], ["Si", 0.6667, 1.0, 0.4735], ["Si", 0.8333, 0.3333, 0.4735], ["Si", 0.0, 0.6667, 0.4735], ["Si", 0.0, 0.1667, 0.4735], ["C", 0.1667, 0.6667, 0.4602], ["C", 0.3333, 0.0, 0.4602], ["C", 0.1667, 0.1667, 0.4602], ["C", 0.3333, 0.5, 0.4602], ["C", 0.5, 0.8333, 0.4602], ["C", 0.5, 0.3333, 0.4602], ["C", 0.6667, 0.6667, 0.4602], ["C", 0.8333, 0.0, 0.4602], ["C", 0.6667, 0.1667, 0.4602], ["C", 0.8333, 0.5, 0.4602], ["C", 0.0, 0.8333, 0.4602], ["C", 0.0, 0.3333, 0.4602], ["Si", 0.1667, 0.6667, 0.4202], ["Si", 0.3333, 0.0, 0.4202], ["Si", 0.1667, 0.1667, 0.4202], ["Si", 0.3333, 0.5, 0.4202], ["Si", 0.5, 0.8333, 0.4202], ["Si", 0.5, 0.3333, 0.4202], ["Si", 0.6667, 0.6667, 0.4202], ["Si", 0.8333, 0.0, 0.4202], ["Si", 0.6667, 0.1667, 0.4202], ["Si", 0.8333, 0.5, 0.4202], ["Si", 0.0, 0.8333, 0.4202], ["Si", 0.0, 0.3333, 0.4202], ["C", 1.0, 0.5, 0.407], ["C", 0.1667, 0.8333, 0.407], ["C", 0.0, 0.0, 0.407], ["C", 0.1667, 0.3333, 0.407], ["C", 0.3333, 0.6667, 0.407], ["C", 0.3333, 0.1667, 0.407], ["C", 0.5, 0.5, 0.407], ["C", 0.6667, 0.8333, 0.407], ["C", 0.5, 1.0, 0.407], ["C", 0.6667, 0.3333, 0.407], ["C", 0.8333, 0.6667, 0.407], ["C", 0.8333, 0.1667, 0.407], ["Si", 1.0, 0.5, 0.3669], ["Si", 0.1667, 0.8333, 0.3669], ["Si", 0.0, 0.0, 0.3669], ["Si", 0.1667, 0.3333, 0.3669], ["Si", 0.3333, 0.6667, 0.3669], ["Si", 0.3333, 0.1667, 0.3669], ["Si", 0.5, 0.5, 0.3669], ["Si", 0.6667, 0.8333, 0.3669], ["Si", 0.5, 1.0, 0.3669], ["Si", 0.6667, 0.3333, 0.3669], ["Si", 0.8333, 0.6667, 0.3669], ["Si", 0.8333, 0.1667, 0.3669], ["C", 0.1667, 0.6667, 0.3536], ["C", 0.3333, 0.0, 0.3536], ["C", 0.1667, 0.1667, 0.3536], ["C", 0.3333, 0.5, 0.3536], ["C", 0.5, 0.8333, 0.3536], ["C", 0.5, 0.3333, 0.3536], ["C", 0.6667, 0.6667, 0.3536], ["C", 0.8333, 0.0, 0.3536], ["C", 0.6667, 0.1667, 0.3536], ["C", 0.8333, 0.5, 0.3536], ["C", 0.0, 0.8333, 0.3536], ["C", 0.0, 0.3333, 0.3536], ["H", 0.1667, 0.6667, 0.3309], ["H", 0.3333, 0.0, 0.3309], ["H", 0.1667, 0.1667, 0.3309], ["H", 0.3333, 0.5, 0.3309], ["H", 0.5, 0.8333, 0.3309], ["H", 0.5, 0.3333, 0.3309], ["H", 0.6667, 0.6667, 0.3309], ["H", 0.8333, 0.0, 0.3309], ["H", 0.6667, 0.1667, 0.3309], ["H", 0.8333, 0.5, 0.3309], ["H", 0.0, 0.8333, 0.3309], ["H", 0.0, 0.3333, 0.3309], ["Si", 0.9942, 0.494, 0.998], ["Si", 0.1683, 0.8317, 0.0004], ["Si", 0.0023, 0.0026, 0.0004], ["Si", 0.1639, 0.328, 0.0009], ["Si", 0.3324, 0.6665, 0.0021], ["Si", 0.3289, 0.1667, 0.0011], ["Si", 0.5004, 0.499, 0.9996], ["Si", 0.6668, 0.8303, 0.9994], ["Si", 0.5, 0.9985, 0.0022], ["Si", 0.664, 0.3292, 0.9999], ["Si", 0.8273, 0.6629, 0.9982], ["Si", 0.8322, 0.165, 0.9994], ["C", 0.1628, 0.6632, 0.0129], ["C", 0.3322, 0.9997, 0.0134], ["C", 0.1653, 0.1653, 0.0153], ["C", 0.3318, 0.4984, 0.0123], ["C", 0.5005, 0.832, 0.014], ["C", 0.4979, 0.3315, 0.0129], ["C", 0.6652, 0.6649, 0.0137], ["C", 0.833, 0.9981, 0.0125], ["C", 0.6652, 0.1637, 0.0137], ["C", 0.8312, 0.4987, 0.0125], ["C", 0.9997, 0.8314, 0.0111], ["C", 0.9992, 0.3319, 0.013], ["Si", 0.1651, 0.6655, 0.0533], ["Si", 0.333, 0.0002, 0.0537], ["Si", 0.1661, 0.1665, 0.0542], ["Si", 0.3332, 0.4998, 0.0532], ["Si", 0.5008, 0.8332, 0.0538], ["Si", 0.5, 0.3334, 0.0531], ["Si", 0.6666, 0.6662, 0.0532], ["Si", 0.8333, 0.9998, 0.0529], ["Si", 0.6667, 0.1663, 0.0535], ["Si", 0.8329, 0.4999, 0.0527], ["Si", 0.9997, 0.8326, 0.0527], ["Si", 0.9997, 0.3332, 0.053], ["C", 0.1667, 0.5, 0.0665], ["C", 0.3333, 0.8333, 0.0665], ["C", 0.1667, 1.0, 0.0665], ["C", 0.3333, 0.3333, 0.0665], ["C", 0.5, 0.6667, 0.0665], ["C", 0.5, 0.1667, 0.0665], ["C", 0.6667, 0.5, 0.0665], ["C", 0.8333, 0.8333, 0.0665], ["C", 0.6667, 1.0, 0.0665], ["C", 0.8333, 0.3333, 0.0665], ["C", 0.0, 0.6667, 0.0665], ["C", 0.0, 0.1667, 0.0665], ["Si", 0.1667, 0.5, 0.1066], ["Si", 0.3333, 0.8333, 0.1066], ["Si", 0.1667, 1.0, 0.1066], ["Si", 0.3333, 0.3333, 0.1066], ["Si", 0.5, 0.6667, 0.1066], ["Si", 0.5, 0.1667, 0.1066], ["Si", 0.6667, 0.5, 0.1066], ["Si", 0.8333, 0.8333, 0.1066], ["Si", 0.6667, 1.0, 0.1066], ["Si", 0.8333, 0.3333, 0.1066], ["Si", 0.0, 0.6667, 0.1066], ["Si", 0.0, 0.1667, 0.1066], ["C", 0.1667, 0.6667, 0.12], ["C", 0.3333, 0.0, 0.12], ["C", 0.1667, 0.1667, 0.12], ["C", 0.3333, 0.5, 0.12], ["C", 0.5, 0.8333, 0.12], ["C", 0.5, 0.3333, 0.12], ["C", 0.6667, 0.6667, 0.12], ["C", 0.8333, 0.0, 0.12], ["C", 0.6667, 0.1667, 0.12], ["C", 0.8333, 0.5, 0.12], ["C", 0.0, 0.8333, 0.12], ["C", 0.0, 0.3333, 0.12], ["Si", 0.1667, 0.6667, 0.1599], ["Si", 0.3333, 0.0, 0.1599], ["Si", 0.1667, 0.1667, 0.1599], ["Si", 0.3333, 0.5, 0.1599], ["Si", 0.5, 0.8333, 0.1599], ["Si", 0.5, 0.3333, 0.1599], ["Si", 0.6667, 0.6667, 0.1599], ["Si", 0.8333, 0.0, 0.1599], ["Si", 0.6667, 0.1667, 0.1599], ["Si", 0.8333, 0.5, 0.1599], ["Si", 0.0, 0.8333, 0.1599], ["Si", 0.0, 0.3333, 0.1599], ["C", 1.0, 0.5, 0.1731], ["C", 0.1667, 0.8333, 0.1731], ["C", 0.0, 0.0, 0.1731], ["C", 0.1667, 0.3333, 0.1731], ["C", 0.3333, 0.6667, 0.1731], ["C", 0.3333, 0.1667, 0.1731], ["C", 0.5, 0.5, 0.1731], ["C", 0.6667, 0.8333, 0.1731], ["C", 0.5, 1.0, 0.1731], ["C", 0.6667, 0.3333, 0.1731], ["C", 0.8333, 0.6667, 0.1731], ["C", 0.8333, 0.1667, 0.1731], ["Si", 1.0, 0.5, 0.2132], ["Si", 0.1667, 0.8333, 0.2132], ["Si", 0.0, 0.0, 0.2132], ["Si", 0.1667, 0.3333, 0.2132], ["Si", 0.3333, 0.6667, 0.2132], ["Si", 0.3333, 0.1667, 0.2132], ["Si", 0.5, 0.5, 0.2132], ["Si", 0.6667, 0.8333, 0.2132], ["Si", 0.5, 1.0, 0.2132], ["Si", 0.6667, 0.3333, 0.2132], ["Si", 0.8333, 0.6667, 0.2132], ["Si", 0.8333, 0.1667, 0.2132], ["C", 0.1667, 0.6667, 0.2265], ["C", 0.3333, 0.0, 0.2265], ["C", 0.1667, 0.1667, 0.2265], ["C", 0.3333, 0.5, 0.2265], ["C", 0.5, 0.8333, 0.2265], ["C", 0.5, 0.3333, 0.2265], ["C", 0.6667, 0.6667, 0.2265], ["C", 0.8333, 0.0, 0.2265], ["C", 0.6667, 0.1667, 0.2265], ["C", 0.8333, 0.5, 0.2265], ["C", 0.0, 0.8333, 0.2265], ["C", 0.0, 0.3333, 0.2265], ["H", 0.1667, 0.6667, 0.2492], ["H", 0.3333, 0.0, 0.2492], ["H", 0.1667, 0.1667, 0.2492], ["H", 0.3333, 0.5, 0.2492], ["H", 0.5, 0.8333, 0.2492], ["H", 0.5, 0.3333, 0.2492], ["H", 0.6667, 0.6667, 0.2492], ["H", 0.8333, 0.0, 0.2492], ["H", 0.6667, 0.1667, 0.2492], ["H", 0.8333, 0.5, 0.2492], ["H", 0.0, 0.8333, 0.2492], ["H", 0.0, 0.3333, 0.2492], ["O", 0.8214, 0.4841, 0.6533], ["P", 0.7598, 0.2059, 0.7191], ["O", 0.293, 0.4406, 0.7706], ["O", 0.6625, 0.3139, 0.9659], ["O", 0.4552, 0.1791, 0.8711], ["O", 0.6758, 0.8559, 0.6178], ["P", 0.4537, 0.4513, 0.7777], ["O", 0.6647, 0.4381, 0.8628], ["O", 0.7123, 0.23, 0.8596], ["O", 0.1673, 0.3027, 0.9662], ["Hf", 0.5688, 0.1965, 0.7804], ["O", 0.9524, 0.7267, 0.617], ["O", 0.6586, 0.3076, 0.6155], ["P", 0.7595, 0.5257, 0.8893], ["O", 0.7304, 0.1578, 0.9104], ["O", 0.0307, 0.0301, 0.9658], ["O", 0.5154, 0.2138, 0.6707], ["O", 0.3622, 0.8326, 0.9227], ["O", 0.5675, 0.9476, 0.6566], ["P", 0.4814, 0.3317, 0.6768], ["O", 0.1571, 0.3045, 0.6125], ["O", 0.0265, 0.958, 0.7082], ["O", 0.2103, 0.7682, 0.8546], ["P", 0.2117, 0.5272, 0.7724], ["P", 0.9673, 0.5585, 0.6711], ["O", 0.8326, 0.1892, 0.6183], ["O", 0.8969, 0.8952, 0.7512], ["P", 0.3434, 0.8346, 0.9549], ["O", 0.9796, 0.4785, 0.9638], ["O", 0.2048, 0.8356, 0.9642], ["O", 0.7104, 0.5683, 0.6137], ["O", 0.8403, 0.091, 0.868], ["O", 0.1817, 0.0533, 0.7539], ["P", 0.1675, 0.167, 0.9516], ["O", 0.0112, 0.0101, 0.6135], ["O", 0.8823, 0.3558, 0.7288], ["O", 0.7589, 0.9031, 0.6702], ["O", 0.3357, 0.6952, 0.9666], ["Hf", 0.9646, 0.5724, 0.7397], ["O", 0.211, 0.5909, 0.9011], ["O", 0.2538, 0.5728, 0.8446], ["O", 0.5404, 0.4071, 0.7071], ["O", 0.3017, 0.1636, 0.9664], ["P", 0.8068, 0.1936, 0.8814], ["Hf", 0.0335, 0.3393, 0.6406], ["O", 0.2976, 0.6809, 0.7872], ["P", 0.0895, 0.8059, 0.6344], ["O", 0.3233, 0.1719, 0.6147], ["P", 0.3303, 0.7358, 0.8483], ["P", 0.7336, 0.5683, 0.6457], ["O", 0.6822, 0.6891, 0.712], ["O", 0.8025, 0.7022, 0.6616], ["O", 0.5713, 0.8251, 0.7786], ["O", 0.6611, 0.8188, 0.965], ["P", 0.4531, 0.8346, 0.7915], ["O", 0.5036, 0.5036, 0.9651], ["P", 0.3678, 0.7033, 0.9047], ["Hf", 0.8252, 0.9172, 0.7126], ["O", 0.5718, 0.257, 0.8218], ["P", 0.634, 0.5477, 0.7266], ["O", 0.0923, 0.6881, 0.6544], ["Hf", 0.6345, 0.159, 0.6437], ["Hf", 0.0575, 0.541, 0.8671], ["O", 0.1208, 0.9284, 0.6541], ["P", 0.3862, 0.5867, 0.6341], ["O", 0.0097, 0.4457, 0.6744], ["O", 0.2608, 0.4936, 0.6525], ["O", 0.0538, 0.7852, 0.7427], ["O", 0.0785, 0.4221, 0.7916], ["O", 0.1564, 0.5536, 0.7452], ["O", 0.5057, 0.5271, 0.8043], ["O", 0.3244, 0.28, 0.6735], ["O", 0.5745, 0.4609, 0.6563], ["O", 0.451, 0.5136, 0.6156], ["O", 0.4476, 0.8298, 0.826], ["P", 0.6366, 0.8585, 0.6497], ["O", 0.0332, 0.185, 0.6622], ["O", 0.7445, 0.4239, 0.913], ["O", 0.7943, 0.2875, 0.7905], ["O", 0.8079, 0.6644, 0.9641], ["O", 0.2113, 0.8501, 0.6127], ["O", 0.8274, 0.1732, 0.9657], ["O", 0.476, 0.9722, 0.9663], ["O", 0.947, 0.6165, 0.6982], ["P", 0.5853, 0.2639, 0.8544], ["O", 0.6311, 0.1773, 0.7399], ["O", 0.4345, 0.7817, 0.8757], ["O", 0.7982, 0.0846, 0.7246], ["O", 0.5095, 0.0248, 0.6134], ["O", 0.1697, 0.1689, 0.9211], ["O", 0.7327, 0.205, 0.6873], ["O", 0.3502, 0.6789, 0.6139], ["O", 0.9468, 0.4532, 0.8309], ["O", 0.7467, 0.5247, 0.741], ["O", 0.4581, 0.3105, 0.7727], ["Hf", 0.1615, 0.1317, 0.6422], ["O", 0.5126, 0.6925, 0.6548], ["O", 0.4716, 0.6684, 0.9185], ["P", 0.0534, 0.9325, 0.7409], ["P", 0.9302, 0.4255, 0.7993], ["O", 0.0247, 0.4899, 0.6141], ["O", 0.9432, 0.3517, 0.8877], ["O", 0.7108, 0.6284, 0.9009], ["O", 0.9182, 0.6081, 0.8791], ["Hf", 0.645, 0.6575, 0.9407], ["Hf", 0.8112, 0.3181, 0.9405], ["O", 0.4443, 0.9727, 0.7858], ["O", 0.524, 0.5419, 0.7492], ["O", 0.9449, 0.5544, 0.783]]}, "structure_after_r2scan": {"lattice_angstrom": [[9.228, 5.328, 0.0], [-9.228, 5.328, 0.0], [0.0, 0.0, 47.24]], "sites_fractional": [["Si", 0.0041, 0.4984, 0.5804], ["Si", 0.1731, 0.8379, 0.5776], ["Si", 0.0022, 0.0017, 0.5794], ["Si", 0.1647, 0.3271, 0.5779], ["Si", 0.3349, 0.6698, 0.5781], ["Si", 0.3324, 0.1686, 0.5805], ["Si", 0.4964, 0.5045, 0.5807], ["Si", 0.6693, 0.84, 0.5812], ["Si", 0.5012, 0.0064, 0.5793], ["Si", 0.6657, 0.3318, 0.5813], ["Si", 0.8364, 0.6649, 0.5848], ["Si", 0.8324, 0.1716, 0.5817], ["C", 0.1682, 0.6681, 0.5665], ["C", 0.336, 0.0048, 0.5658], ["C", 0.1677, 0.1654, 0.5651], ["C", 0.3309, 0.5005, 0.5661], ["C", 0.5025, 0.8373, 0.5672], ["C", 0.5008, 0.3384, 0.5683], ["C", 0.6689, 0.6724, 0.5691], ["C", 0.8336, 0.0041, 0.5681], ["C", 0.6688, 0.1695, 0.5663], ["C", 0.8357, 0.501, 0.5689], ["C", 0.0001, 0.8328, 0.567], ["C", 0.9994, 0.3315, 0.5664], ["Si", 0.1665, 0.6664, 0.5265], ["Si", 0.3338, 0.0014, 0.5264], ["Si", 0.1669, 0.166, 0.5262], ["Si", 0.3327, 0.4997, 0.5264], ["Si", 0.5011, 0.8343, 0.5269], ["Si", 0.5001, 0.3345, 0.5276], ["Si", 0.6676, 0.668, 0.5279], ["Si", 0.833, 0.001, 0.5274], ["Si", 0.6677, 0.1674, 0.5269], ["Si", 0.8337, 0.5006, 0.528], ["Si", 0.9995, 0.8328, 0.5272], ["Si", 0.9988, 0.3321, 0.5268], ["C", 0.1667, 0.5, 0.5136], ["C", 0.3333, 0.8333, 0.5136], ["C", 0.1667, 1.0, 0.5136], ["C", 0.3333, 0.3333, 0.5136], ["C", 0.5, 0.6667, 0.5136], ["C", 0.5, 0.1667, 0.5136], ["C", 0.6667, 0.5, 0.5136], ["C", 0.8333, 0.8333, 0.5136], ["C", 0.6667, 1.0, 0.5136], ["C", 0.8333, 0.3333, 0.5136], ["C", 0.0, 0.6667, 0.5136], ["C", 0.0, 0.1667, 0.5136], ["Si", 0.1667, 0.5, 0.4735], ["Si", 0.3333, 0.8333, 0.4735], ["Si", 0.1667, 1.0, 0.4735], ["Si", 0.3333, 0.3333, 0.4735], ["Si", 0.5, 0.6667, 0.4735], ["Si", 0.5, 0.1667, 0.4735], ["Si", 0.6667, 0.5, 0.4735], ["Si", 0.8333, 0.8333, 0.4735], ["Si", 0.6667, 1.0, 0.4735], ["Si", 0.8333, 0.3333, 0.4735], ["Si", 0.0, 0.6667, 0.4735], ["Si", 0.0, 0.1667, 0.4735], ["C", 0.1667, 0.6667, 0.4602], ["C", 0.3333, 0.0, 0.4602], ["C", 0.1667, 0.1667, 0.4602], ["C", 0.3333, 0.5, 0.4602], ["C", 0.5, 0.8333, 0.4602], ["C", 0.5, 0.3333, 0.4602], ["C", 0.6667, 0.6667, 0.4602], ["C", 0.8333, 0.0, 0.4602], ["C", 0.6667, 0.1667, 0.4602], ["C", 0.8333, 0.5, 0.4602], ["C", 0.0, 0.8333, 0.4602], ["C", 0.0, 0.3333, 0.4602], ["Si", 0.1667, 0.6667, 0.4202], ["Si", 0.3333, 0.0, 0.4202], ["Si", 0.1667, 0.1667, 0.4202], ["Si", 0.3333, 0.5, 0.4202], ["Si", 0.5, 0.8333, 0.4202], ["Si", 0.5, 0.3333, 0.4202], ["Si", 0.6667, 0.6667, 0.4202], ["Si", 0.8333, 0.0, 0.4202], ["Si", 0.6667, 0.1667, 0.4202], ["Si", 0.8333, 0.5, 0.4202], ["Si", 0.0, 0.8333, 0.4202], ["Si", 0.0, 0.3333, 0.4202], ["C", 1.0, 0.5, 0.407], ["C", 0.1667, 0.8333, 0.407], ["C", 0.0, 0.0, 0.407], ["C", 0.1667, 0.3333, 0.407], ["C", 0.3333, 0.6667, 0.407], ["C", 0.3333, 0.1667, 0.407], ["C", 0.5, 0.5, 0.407], ["C", 0.6667, 0.8333, 0.407], ["C", 0.5, 1.0, 0.407], ["C", 0.6667, 0.3333, 0.407], ["C", 0.8333, 0.6667, 0.407], ["C", 0.8333, 0.1667, 0.407], ["Si", 1.0, 0.5, 0.3669], ["Si", 0.1667, 0.8333, 0.3669], ["Si", 0.0, 0.0, 0.3669], ["Si", 0.1667, 0.3333, 0.3669], ["Si", 0.3333, 0.6667, 0.3669], ["Si", 0.3333, 0.1667, 0.3669], ["Si", 0.5, 0.5, 0.3669], ["Si", 0.6667, 0.8333, 0.3669], ["Si", 0.5, 1.0, 0.3669], ["Si", 0.6667, 0.3333, 0.3669], ["Si", 0.8333, 0.6667, 0.3669], ["Si", 0.8333, 0.1667, 0.3669], ["C", 0.1667, 0.6667, 0.3536], ["C", 0.3333, 0.0, 0.3536], ["C", 0.1667, 0.1667, 0.3536], ["C", 0.3333, 0.5, 0.3536], ["C", 0.5, 0.8333, 0.3536], ["C", 0.5, 0.3333, 0.3536], ["C", 0.6667, 0.6667, 0.3536], ["C", 0.8333, 0.0, 0.3536], ["C", 0.6667, 0.1667, 0.3536], ["C", 0.8333, 0.5, 0.3536], ["C", 0.0, 0.8333, 0.3536], ["C", 0.0, 0.3333, 0.3536], ["H", 0.1667, 0.6667, 0.3309], ["H", 0.3333, 0.0, 0.3309], ["H", 0.1667, 0.1667, 0.3309], ["H", 0.3333, 0.5, 0.3309], ["H", 0.5, 0.8333, 0.3309], ["H", 0.5, 0.3333, 0.3309], ["H", 0.6667, 0.6667, 0.3309], ["H", 0.8333, 0.0, 0.3309], ["H", 0.6667, 0.1667, 0.3309], ["H", 0.8333, 0.5, 0.3309], ["H", 0.0, 0.8333, 0.3309], ["H", 0.0, 0.3333, 0.3309], ["Si", 0.9943, 0.4929, 0.9982], ["Si", 0.1683, 0.8313, 0.0001], ["Si", 0.0022, 0.0021, 0.0003], ["Si", 0.1637, 0.3275, 0.0009], ["Si", 0.3325, 0.6661, 0.0018], ["Si", 0.3288, 0.1661, 0.0009], ["Si", 0.5005, 0.4987, 0.9994], ["Si", 0.6668, 0.8297, 0.9992], ["Si", 0.5002, 0.9984, 0.0021], ["Si", 0.6638, 0.3284, 0.9999], ["Si", 0.8277, 0.6623, 0.9981], ["Si", 0.8321, 0.1633, 1.0], ["C", 0.1629, 0.6627, 0.0128], ["C", 0.3323, 0.9995, 0.0132], ["C", 0.1653, 0.1648, 0.0153], ["C", 0.3319, 0.4982, 0.0122], ["C", 0.5007, 0.8318, 0.0138], ["C", 0.4978, 0.331, 0.0127], ["C", 0.6652, 0.6644, 0.0136], ["C", 0.833, 0.9968, 0.0127], ["C", 0.6651, 0.1633, 0.0139], ["C", 0.8311, 0.4981, 0.0124], ["C", 0.9998, 0.831, 0.0109], ["C", 0.9994, 0.3311, 0.0132], ["Si", 0.165, 0.6653, 0.0532], ["Si", 0.333, 0.0002, 0.0535], ["Si", 0.1661, 0.1663, 0.0541], ["Si", 0.3332, 0.4998, 0.0531], ["Si", 0.5009, 0.8331, 0.0536], ["Si", 0.4999, 0.3333, 0.053], ["Si", 0.6665, 0.666, 0.0531], ["Si", 0.8333, 0.9993, 0.0529], ["Si", 0.6664, 0.166, 0.0535], ["Si", 0.8328, 0.4998, 0.0526], ["Si", 0.9998, 0.8325, 0.0526], ["Si", 0.9998, 0.333, 0.0531], ["C", 0.1667, 0.5, 0.0665], ["C", 0.3333, 0.8333, 0.0665], ["C", 0.1667, 1.0, 0.0665], ["C", 0.3333, 0.3333, 0.0665], ["C", 0.5, 0.6667, 0.0665], ["C", 0.5, 0.1667, 0.0665], ["C", 0.6667, 0.5, 0.0665], ["C", 0.8333, 0.8333, 0.0665], ["C", 0.6667, 1.0, 0.0665], ["C", 0.8333, 0.3333, 0.0665], ["C", 0.0, 0.6667, 0.0665], ["C", 0.0, 0.1667, 0.0665], ["Si", 0.1667, 0.5, 0.1066], ["Si", 0.3333, 0.8333, 0.1066], ["Si", 0.1667, 1.0, 0.1066], ["Si", 0.3333, 0.3333, 0.1066], ["Si", 0.5, 0.6667, 0.1066], ["Si", 0.5, 0.1667, 0.1066], ["Si", 0.6667, 0.5, 0.1066], ["Si", 0.8333, 0.8333, 0.1066], ["Si", 0.6667, 1.0, 0.1066], ["Si", 0.8333, 0.3333, 0.1066], ["Si", 0.0, 0.6667, 0.1066], ["Si", 0.0, 0.1667, 0.1066], ["C", 0.1667, 0.6667, 0.12], ["C", 0.3333, 0.0, 0.12], ["C", 0.1667, 0.1667, 0.12], ["C", 0.3333, 0.5, 0.12], ["C", 0.5, 0.8333, 0.12], ["C", 0.5, 0.3333, 0.12], ["C", 0.6667, 0.6667, 0.12], ["C", 0.8333, 0.0, 0.12], ["C", 0.6667, 0.1667, 0.12], ["C", 0.8333, 0.5, 0.12], ["C", 0.0, 0.8333, 0.12], ["C", 0.0, 0.3333, 0.12], ["Si", 0.1667, 0.6667, 0.1599], ["Si", 0.3333, 0.0, 0.1599], ["Si", 0.1667, 0.1667, 0.1599], ["Si", 0.3333, 0.5, 0.1599], ["Si", 0.5, 0.8333, 0.1599], ["Si", 0.5, 0.3333, 0.1599], ["Si", 0.6667, 0.6667, 0.1599], ["Si", 0.8333, 0.0, 0.1599], ["Si", 0.6667, 0.1667, 0.1599], ["Si", 0.8333, 0.5, 0.1599], ["Si", 0.0, 0.8333, 0.1599], ["Si", 0.0, 0.3333, 0.1599], ["C", 1.0, 0.5, 0.1731], ["C", 0.1667, 0.8333, 0.1731], ["C", 0.0, 0.0, 0.1731], ["C", 0.1667, 0.3333, 0.1731], ["C", 0.3333, 0.6667, 0.1731], ["C", 0.3333, 0.1667, 0.1731], ["C", 0.5, 0.5, 0.1731], ["C", 0.6667, 0.8333, 0.1731], ["C", 0.5, 1.0, 0.1731], ["C", 0.6667, 0.3333, 0.1731], ["C", 0.8333, 0.6667, 0.1731], ["C", 0.8333, 0.1667, 0.1731], ["Si", 1.0, 0.5, 0.2132], ["Si", 0.1667, 0.8333, 0.2132], ["Si", 0.0, 0.0, 0.2132], ["Si", 0.1667, 0.3333, 0.2132], ["Si", 0.3333, 0.6667, 0.2132], ["Si", 0.3333, 0.1667, 0.2132], ["Si", 0.5, 0.5, 0.2132], ["Si", 0.6667, 0.8333, 0.2132], ["Si", 0.5, 1.0, 0.2132], ["Si", 0.6667, 0.3333, 0.2132], ["Si", 0.8333, 0.6667, 0.2132], ["Si", 0.8333, 0.1667, 0.2132], ["C", 0.1667, 0.6667, 0.2265], ["C", 0.3333, 0.0, 0.2265], ["C", 0.1667, 0.1667, 0.2265], ["C", 0.3333, 0.5, 0.2265], ["C", 0.5, 0.8333, 0.2265], ["C", 0.5, 0.3333, 0.2265], ["C", 0.6667, 0.6667, 0.2265], ["C", 0.8333, 0.0, 0.2265], ["C", 0.6667, 0.1667, 0.2265], ["C", 0.8333, 0.5, 0.2265], ["C", 0.0, 0.8333, 0.2265], ["C", 0.0, 0.3333, 0.2265], ["H", 0.1667, 0.6667, 0.2492], ["H", 0.3333, 0.0, 0.2492], ["H", 0.1667, 0.1667, 0.2492], ["H", 0.3333, 0.5, 0.2492], ["H", 0.5, 0.8333, 0.2492], ["H", 0.5, 0.3333, 0.2492], ["H", 0.6667, 0.6667, 0.2492], ["H", 0.8333, 0.0, 0.2492], ["H", 0.6667, 0.1667, 0.2492], ["H", 0.8333, 0.5, 0.2492], ["H", 0.0, 0.8333, 0.2492], ["H", 0.0, 0.3333, 0.2492], ["O", 0.8185, 0.4773, 0.653], ["P", 0.75, 0.1928, 0.7201], ["O", 0.286, 0.4253, 0.7718], ["O", 0.6615, 0.311, 0.9659], ["O", 0.4657, 0.1609, 0.8745], ["O", 0.6763, 0.8524, 0.6177], ["P", 0.4483, 0.4366, 0.7777], ["O", 0.6653, 0.4222, 0.8634], ["O", 0.7199, 0.2173, 0.8594], ["O", 0.1666, 0.3024, 0.9662], ["Hf", 0.5599, 0.1792, 0.7821], ["O", 0.9489, 0.7232, 0.6173], ["O", 0.6552, 0.3035, 0.6152], ["P", 0.7626, 0.5173, 0.8891], ["O", 0.7458, 0.1576, 0.9107], ["O", 0.0303, 0.0296, 0.9656], ["O", 0.5049, 0.2011, 0.6692], ["O", 0.3644, 0.8338, 0.9224], ["O", 0.5685, 0.9437, 0.6563], ["P", 0.4762, 0.3217, 0.6758], ["O", 0.1562, 0.3016, 0.6123], ["O", 0.0182, 0.9473, 0.7098], ["O", 0.2137, 0.759, 0.8509], ["P", 0.2029, 0.5102, 0.7727], ["P", 0.9636, 0.5517, 0.671], ["O", 0.8306, 0.1864, 0.6179], ["O", 0.8826, 0.8761, 0.7519], ["P", 0.3448, 0.8351, 0.9547], ["O", 0.9804, 0.4755, 0.964], ["O", 0.2055, 0.835, 0.9639], ["O", 0.708, 0.5651, 0.6136], ["O", 0.8443, 0.0748, 0.8693], ["O", 0.1663, 0.0359, 0.7563], ["P", 0.1669, 0.167, 0.9516], ["O", 0.0081, 0.0059, 0.6133], ["O", 0.8744, 0.341, 0.7302], ["O", 0.7565, 0.895, 0.6704], ["O", 0.3369, 0.6957, 0.9663], ["Hf", 0.9582, 0.5586, 0.7395], ["O", 0.2114, 0.5923, 0.9011], ["O", 0.2577, 0.5598, 0.8456], ["O", 0.5392, 0.3943, 0.7061], ["O", 0.3012, 0.1633, 0.9661], ["P", 0.8171, 0.1841, 0.8814], ["Hf", 0.0332, 0.3366, 0.6401], ["O", 0.2857, 0.6636, 0.7879], ["P", 0.0857, 0.8021, 0.6346], ["O", 0.32, 0.1671, 0.6146], ["P", 0.3329, 0.7234, 0.8474], ["P", 0.7298, 0.5614, 0.6455], ["O", 0.6717, 0.6746, 0.7122], ["O", 0.797, 0.693, 0.6622], ["O", 0.5541, 0.8028, 0.7746], ["O", 0.6621, 0.8175, 0.9648], ["P", 0.445, 0.8151, 0.7907], ["O", 0.5056, 0.5042, 0.9648], ["P", 0.3688, 0.7032, 0.9046], ["Hf", 0.8156, 0.9026, 0.7129], ["O", 0.5636, 0.235, 0.8237], ["P", 0.6265, 0.5323, 0.7263], ["O", 0.0875, 0.6837, 0.6547], ["Hf", 0.6314, 0.1533, 0.6426], ["Hf", 0.0592, 0.5331, 0.8663], ["O", 0.1168, 0.9243, 0.6544], ["P", 0.3848, 0.5832, 0.6338], ["O", 0.007, 0.4399, 0.6744], ["O", 0.2597, 0.49, 0.6523], ["O", 0.0435, 0.7706, 0.7433], ["O", 0.0678, 0.4035, 0.7913], ["O", 0.1508, 0.5378, 0.7452], ["O", 0.509, 0.5203, 0.8033], ["O", 0.3205, 0.2762, 0.6733], ["O", 0.5705, 0.4513, 0.6556], ["O", 0.4493, 0.5097, 0.6155], ["O", 0.4534, 0.8074, 0.8248], ["P", 0.6362, 0.8537, 0.6494], ["O", 0.0287, 0.1802, 0.6617], ["O", 0.7577, 0.4196, 0.9127], ["O", 0.785, 0.2724, 0.7916], ["O", 0.8089, 0.6627, 0.9638], ["O", 0.2078, 0.8468, 0.613], ["O", 0.8263, 0.1674, 0.9662], ["O", 0.4772, 0.9727, 0.9661], ["O", 0.9408, 0.6059, 0.6984], ["P", 0.5892, 0.2469, 0.8562], ["O", 0.6229, 0.163, 0.7417], ["O", 0.4347, 0.7789, 0.8753], ["O", 0.7852, 0.0685, 0.7245], ["O", 0.5063, 0.02, 0.6131], ["O", 0.1683, 0.1702, 0.9211], ["O", 0.7216, 0.1987, 0.6888], ["O", 0.3501, 0.6764, 0.6138], ["O", 0.9448, 0.4449, 0.8307], ["O", 0.74, 0.5121, 0.7409], ["O", 0.4507, 0.2936, 0.7741], ["Hf", 0.1572, 0.1267, 0.6418], ["O", 0.5116, 0.6884, 0.6545], ["O", 0.4725, 0.6676, 0.9181], ["P", 0.0402, 0.9164, 0.7425], ["P", 0.9225, 0.4113, 0.7994], ["O", 0.0229, 0.4869, 0.614], ["O", 0.9554, 0.3424, 0.8849], ["O", 0.7083, 0.6153, 0.9006], ["O", 0.9194, 0.6014, 0.8777], ["Hf", 0.6474, 0.657, 0.9407], ["Hf", 0.8123, 0.313, 0.9418], ["O", 0.4369, 0.9549, 0.7867], ["O", 0.5089, 0.5164, 0.748], ["O", 0.9357, 0.5381, 0.7827]]}, "definitions": "The barrier for holes is the channel's valence edge less the insulator's, and that for electrons is the insulator's conduction edge less the channel's. By our own rule, the glass's valence edge passes over one filled level for every 20 anions, which in oxides usually puts it 0.2 to 0.7 eV under the highest, and with nitrogen can put it further. Its conduction edge passes over up to as many empty levels that are spread over fewer than ten atoms.", "run_times": ["r²SCAN and HSE06 on the channel's crystal (8 atoms): 8 s on 16 vCPUs (Intel Xeon).", "melt, quench and vibrations of the glass with PET-MAD, 6 runs (107 atoms): 994 to 3,502 s each on 4 vCPUs (AMD EPYC, Intel Xeon).", "r²SCAN relaxation of the glass in the DFT code, 6 runs (107 atoms): 301 to 985 s each on 16 vCPUs (AMD EPYC, Intel Xeon).", "levels of the glass in the DFT code, once with HSE06 and twice with dielectric-dependent PBE0, 6 runs (107 atoms): 343 to 1,251 s each on 16 vCPUs (AMD EPYC, Intel Xeon).", "melt and quench of the insulator on the channel with PET-MAD, 10 runs (277 atoms): 511 to 1,901 s each on 16 vCPUs (AMD EPYC, Intel Xeon).", "r²SCAN relaxation of the stack in the DFT code, 10 runs (373 atoms): 292 to 598 s each on 16 vCPUs (Intel Xeon)."]}